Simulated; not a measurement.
{"formula": "Sr3MnNb2O9", "space_group": "P-3m1", "property": "effective masses", "method": {"name": "r²SCAN+U without spin–orbit coupling or phonons, as the bare bands' conductivity masses, averaged over each edge's carriers at 300 K", "program": "The DFT code and BoltzTraP2 26.3.1", "known_error": "We have no test on magnets, whose masses depend strongly on the functional and the U."}, "notes": ["A carrier's mass is the harmonic mean over directions.", "The distance to the next band is the least at one k-point, among the states within 0.1 eV of the edge.", "The masses are averaged over magnetic domains.", "The moments are held in their order, which a real crystal may have lost at 300 K. Another order, even of nearly the same energy, can halve or double a heavy mass.", "These masses can depend strongly on the U, and with the same U two codes differed by a quarter in one of our tests. Real carriers in such a crystal may hop as small polarons, which are left out.", "The remaining notes are on the crystal's structure and ground state.", "In our tests on oxides of divalent Mn or Ni, the gap in r²SCAN with a U was mostly too narrow, by up to 1.8 eV.", "r²SCAN+U can choose the wrong magnetic order, or give one to a crystal that really has none."], "structure": {"cell": {"a": 5.717, "c": 7.043}, "sites": [["Sr", "1a", 0, 0, 0], ["Sr", "2d", "1/3", "2/3", 0.3314], ["Mn", "1b", 0, 0, 0.5], ["Nb", "2d", "1/3", "2/3", 0.8235], ["O", "3e", 0.5, 0, 0], ["O", "6i", 0.1712, 0.8288, 0.6776]], "relaxed_in": "r²SCAN+U (U = 1.7 eV on Mn)", "starting_structure": "a calculated one from the Open Quantum Materials Database"}, "values": {"electron_mass_mₑ": 1.1, "electron_masses_by_direction_mₑ": {"in the ab plane": 0.96, "along c": 1.8}, "electron_density_of_states_mass_mₑ": 1.1, "effective_density_of_conduction_states_at_300_K_per_cm3": 2.8e+19, "distance_to_the_next_conduction_band_of_its_spin_eV": 0.11, "hole_mass_mₑ": 2.9, "hole_masses_by_direction_mₑ": {"in the ab plane": 2.7, "along c": 3.5}, "hole_density_of_states_mass_mₑ": 6.1, "effective_density_of_valence_states_at_300_K_per_cm3": 3.8e+20, "distance_to_the_next_valence_band_of_its_spin_eV": 0.01}, "ground_state": {"method": "r²SCAN+U", "program": "dft", "energy_above_hull_meV_per_atom": 7, "magnetic_order": "antiferromagnetic"}, "notes_on_the_results": {"notes": ["The magnetic cell is twice as large as the crystal's primitive cell. That folds the bands, so the next band can be the same one, brought from another wavevector.", "The remaining notes are on the crystal's structure and ground state.", "The crystal lies 7 meV per atom above another structure of this formula, one from our own calculations in space group P321."]}, "run_times": {"this_property": ["r²SCAN+U single point with band energies, 6 runs (30 atoms, 144 k-points, spin-polarised): from 39 s (bands at 39 k-points) to 2.5 min (bands at 320 k-points) on 16 vCPUs (AMD EPYC), summing to 9.9 min.", "BoltzTraP2, band interpolation and Boltzmann transport (30 atoms, 12 bands, 578 irreducible k-points): 21 s on 4 vCPUs (AMD EPYC).", "Together these used 2.7 vCPU-hours."]}}